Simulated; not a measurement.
{"formula": "Cs4PbBr6", "space_group": "R-3c", "property": "a U for most anions' p and metals' d shells, and the gap", "method": {"name": "ACBN0, starting from the crystal as relaxed in r²SCAN+rVV10", "program": "Octopus 16.4; Quantum ESPRESSO 7.5", "run_in": "PBEsol+U by ACBN0", "as_run": ["Octopus calculated a U, less its J, for each shell below, from its own orbitals and occupations by ACBN0, self-consistently in PBEsol, without spin or spin–orbit coupling and with no atom moved."], "by_quantity": ["band gap: PBEsol with ACBN0's U's"], "in_general": "ACBN0 gives most anions' p shells and most metals' filled or filling d shells a U, from their Hartree–Fock energy, self-consistently in PBEsol without spin–orbit coupling. Its orbitals aren't orthogonalised, which can change gaps by 1 eV. A magnet starts from its ground state's order, and its orbitals' states aren't searched. On 67 crystals, four magnetic, our tests missed measured gaps by 0.5 eV on average, and by up to 2.4. Octopus calculates the U's and the bands, and Quantum ESPRESSO checks the gap with the same U's. Our own scripts read the gaps from them."}, "notes": ["Octopus calculated a U, less its J, for each shell below, from its own orbitals and occupations by ACBN0, self-consistently in PBEsol, without spin or spin–orbit coupling and with no atom moved.", "Hubbard U: Pb 5d 14.68 and Br 4p 4.70 eV. No other shell gets one. A state counts towards a U by its share on that shell, so the U is smaller, often by half, where the shell's band mixes with another.", "The band edges were sought on the k-mesh, and at the ground state's own edges and nearest valleys."], "structure": {"cell": {"a": 13.597, "c": 17.244}, "sites": [["Cs", "6a", 0, 0, 0.25], ["Cs", "18e", 0.3769, 0, 0.25], ["Pb", "6b", 0, 0, 0], ["Br", "36f", 0.0297, 0.1948, 0.398]], "relaxed_in": "r²SCAN+rVV10", "starting_structure": "a measured one from the Crystallography Open Database"}, "values": {"band_gap_by_ACBN0_in_eV": 4.9, "mean_U_of_the_most_electronegative_anion's_p_shell_by_ACBN0_in_eV": 4.7}, "notes_on_the_results": {"notes": ["Band gap: those U's give 4.90 eV (Quantum ESPRESSO, which checks it, gives 4.90 eV). It is direct. In plain PBEsol, on the same structure, the gap is 3.78 eV."]}, "run_times": {"this_calculation": ["Octopus, PBEsol ACBN0 self-consistent DFT+U ground state with a second run without U (22 atoms, 2×2×2 k-mesh, 58×58×58 real-space grid): 63 min on 16 vCPUs (Intel Xeon)."]}}